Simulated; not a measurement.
{"formula": "HfZrO4", "space_group": "P-1", "property": "a dopant's or impurity's charge states, levels and formation energy", "of": {"defect": "H on O's site", "site": ["O", "2i", 0.4289, 0.167, 0.3435]}, "series": ["Guests on O's site in HfZrO4 (P-1)", "H on O's site in different crystals"], "results": {"r²SCAN": {"method": {"name": "r²SCAN supercell at one k-point, searched from several starting structures in PBEsol, corrected for its size, and set against HSE06's band edges, with the energies of the states that are stable or nearly so from a larger supercell of 144 atoms", "program": "VASP 6.6.1 for the supercells and the alignment of the band edges, and our DFT code for the host's permittivities, gap in HSE06 and competing phases, with our own scripts for the search, the relaxations and the size correction", "known_error": "As it's run here, 16 levels of single donors were 0.12 eV from measured ones on average, or 39% of their mean depth. It gave no value for 4 more, which may be the harder ones. The tests of the method as it's run here weren't blind: the calculation, and our rules for which values count, were refined after results on those cases had been seen, though nothing was fitted to them. With earlier builds and no larger supercell, a blind test missed our pass mark on 20 donors, whose depths were 0.15 eV from measured ones on average (75% of the mean depth). Formation energies were checked only for 8 interstitial 3d metals in Si, and were 0.43 eV (16%) from measured ones on average, and mostly too low.", "formation_energies": "They are VASP's, all lowered by 0.16 eV, which is our DFT code's difference from it on single points at a charge of +1, each with its own elements. That is because VASP's PAW files here are lighter."}, "values": {"host_band_gap_in_HSE06_eV": 5.38, "stable_charges": [1, 0, -1], "further_charges_may_be_stable": true, "transition_levels": [{"charges": "+1/0", "rests_on": "the carrier's orbital in the distorted cell without it, which avoids self-interaction", "above_valence_band_eV": 4.78, "below_conduction_band_eV": 0.6, "kind": "electron localised at the defect"}, {"charges": "0/-1", "above_valence_band_eV": null, "below_conduction_band_eV": null}], "formation_energy_with_fermi_level_at_valence_band_top_eV": {"+1": -3.53, "0": 1.25, "-1": 6.46}, "formation_energy_with_fermi_level_in_mid_gap_eV": -0.84, "growth_for_these_energies": {"favours_the_defect": "most", "chemical_potentials_from_elements_at_0_K_eV": {"H": -0.71, "O": -5.38}, "in_equilibrium_with": ["solid ZrH₂ from the Materials Project", "solid ZrO₂ from the Materials Project"]}, "unpaired_electrons": {"+1": 0, "0": 1, "-1": 0}, "capture_of_a_carrier": {"charge_before": 0, "captures": "hole", "zero_phonon_line_eV": 4.78, "relaxation_energy_eV": 0.74, "mean_phonon_energy_meV": 74, "huang_rhys_factor": 9.9, "classical_barrier_to_nonradiative_capture_eV": 5.57, "emission_peak_if_radiative_eV": 4.05, "emission_width_at_300_K_eV": 0.58}}, "bader_charges": {"method": "Bader's partition of r²SCAN's density in our DFT code, on VASP's structures and spins, in units of e. They are usually much smaller than formal charges.", "by_the_cell's_charge": {"+1": {"guest": -0.63, "atom_that_it_replaces": -1.33, "nearest_neighbours": [{"element": "Hf", "count": 1, "mean_charge": 2.69, "in_the_perfect_crystal": 2.73}, {"element": "Zr", "count": 2, "mean_charge": 2.65, "in_the_perfect_crystal": 2.69}, {"element": "O", "count": 2, "mean_charge": -1.35, "in_the_perfect_crystal": -1.35}]}, "−1": {"guest": -0.73, "atom_that_it_replaces": -1.33, "nearest_neighbours": [{"element": "Hf", "count": 1, "mean_charge": 2.35, "in_the_perfect_crystal": 2.73}, {"element": "Zr", "count": 2, "mean_charge": 2.51, "in_the_perfect_crystal": 2.69}]}, "−2": {"guest": -0.65, "atom_that_it_replaces": -1.33, "nearest_neighbours": [{"element": "Hf", "count": 1, "mean_charge": 2.22, "in_the_perfect_crystal": 2.73}, {"element": "Zr", "count": 1, "mean_charge": 1.9, "in_the_perfect_crystal": 2.69}, {"element": "O", "count": 1, "mean_charge": -1.33, "in_the_perfect_crystal": -1.33}]}}}, "second_code": {"method": "Our DFT code repeated the stable states in r²SCAN as single points on VASP's structures and spins, with its own PAW files and its own energies of the elements. It then searched each for a lower electronic state, with the spin free and the atoms held. The structures, the band edges, any change in a larger supercell and any hydrogen-like estimate are taken from the first calculation, so those aren't checked. For a localised carrier only the closed shell at its structure was repeated, since its energy is taken from that.", "levels_above_valence_band": {"(+1/0)": {"VASP_eV": 4.78, "dft_eV": 4.81, "difference_as_percent_of_the_gap": 0.4}}, "formation_energy_from_the_elements_in_mid_gap": {"VASP_eV": 3.98, "dft_eV": 3.83, "difference_as_percent": -3.9}, "search_by_charge": {"+1": "It found no state more than 0.05 eV lower.", "−1": "It found no state more than 0.05 eV lower.", "−2": "It found no state more than 0.05 eV lower."}}}, "HSE06": {"method": {"name": "HSE06 supercell at one k-point, with the atoms relaxed from where r²SCAN left them after a search in PBEsol, and corrected for its size, with r²SCAN's changes of energy in a larger supercell of 144 atoms", "program": "Our DFT code, after the semilocal runs in VASP 6.6.1, with our own scripts for the search, the relaxations and the size correction", "known_error": "As it's run here, 19 levels of single donors were 0.10 eV from measured ones on average, or 32% of their mean depth. It gave no value for 1 more, which may be the harder ones. The tests of the method as it's run here weren't blind: the calculation, and our rules for which values count, were refined after results on those cases had been seen, though nothing was fitted to them. With an earlier build of VASP, no larger supercell and the atoms held, a blind test missed our pass mark on 20 donors, whose depths were 0.13 eV from measured ones on average (59% of the mean depth)."}, "values": {"host_band_gap_eV": 5.45, "stable_charges": [1, 0, -1], "further_charges_may_be_stable": true, "transition_levels": [{"charges": "+1/0", "above_valence_band_eV": 5.11, "below_conduction_band_eV": 0.33}, {"charges": "0/-1", "above_valence_band_eV": 5.2, "below_conduction_band_eV": 0.25}], "capture_of_a_carrier": {"charge_before": 0, "captures": "hole", "zero_phonon_line_eV": 5.11, "relaxation_energy_eV": 0.78, "mean_phonon_energy_meV": 77, "huang_rhys_factor": 10.1, "classical_barrier_to_nonradiative_capture_eV": 6.04, "emission_peak_if_radiative_eV": 4.34, "emission_width_at_300_K_eV": 0.61}}}, "DD-RSH-CAM": {"method": {"name": "DD-RSH-CAM supercell at one k-point, with the atoms relaxed from where r²SCAN left them after a search in PBEsol, and corrected for its size, with r²SCAN's changes of energy in a larger supercell of 144 atoms", "program": "Our DFT code, after the semilocal runs in VASP 6.6.1, with our own scripts for the search, the relaxations and the size correction", "known_error": "As it's run here, 20 levels of single donors were 0.15 eV from measured ones on average, or 50% of their mean depth, and mostly too deep. The tests of the method as it's run here weren't blind: the calculation, and our rules for which values count, were refined after results on those cases had been seen, though nothing was fitted to them. With an earlier build of VASP, no larger supercell and the atoms held, a blind test missed our pass mark on 17 donors, whose depths were 0.19 eV from measured ones on average (79% of the mean depth)."}, "values": {"host_band_gap_eV": 6.53, "stable_charges": [1, 0, -1], "further_charges_may_be_stable": true, "transition_levels": [{"charges": "+1/0", "above_valence_band_eV": 5.82, "below_conduction_band_eV": 0.71}, {"charges": "0/-1", "above_valence_band_eV": 5.97, "below_conduction_band_eV": 0.55}], "capture_of_a_carrier": {"charge_before": 0, "captures": "hole", "zero_phonon_line_eV": 5.82, "relaxation_energy_eV": 0.88, "mean_phonon_energy_meV": 80, "huang_rhys_factor": 10.9, "classical_barrier_to_nonradiative_capture_eV": 6.98, "emission_peak_if_radiative_eV": 4.95, "emission_width_at_300_K_eV": 0.65}}}}, "agreement": "The functionals r²SCAN, HSE06 and DD-RSH-CAM agree that this defect can turn positive (a donor level) or negative (an acceptor level), and that it is stable at a charge of +1, 0 and −1. A level counts here however deep it is, and needn't dope the crystal. Further charges may be stable in each. Of the levels that can be compared, (+1/0) differs most: r²SCAN, HSE06 and DD-RSH-CAM put it 89%, 94% and 89% of the way up their gaps, and differ by 5% of the gap. Levels that aren't settled in r²SCAN are left out of this comparison, and may differ more. These results aren't independent: the hybrids start from r²SCAN's structures and spins, or from each other's, and try no other charge, and r²SCAN takes HSE06's band edges.", "formation_energy_from_the_elements_in_mid_gap": {"about": "The guest comes from its element at 0 K, and any atom that it replaces returns to its own, so no compound limits their chemical potentials. The Fermi level is in the middle of HSE06's gap, and each method has its own lowest charge there. The elements have r²SCAN's structures and magnetic orders in each method, but for weak moments and moves worth under 0.05 eV, and any change that r²SCAN found in a larger supercell is added in each. Unless it's noted otherwise, the r²SCAN and rev-vdW-DF2 values are VASP's, shifted by our DFT code's difference from it on single points in r²SCAN. The HSE06 value comes from the same code and supercells as its levels, with no dispersion forces. The rev-vdW-DF2 value comes from single points in VASP on r²SCAN's structures and spins, at each charge within 0.5 eV of the lowest in r²SCAN. HSE06's and rev-vdW-DF2's formation energies haven't been checked against measurements.", "r²SCAN": {"program": "VASP, shifted towards our DFT code", "charge": 1, "energy_eV": 3.83}, "HSE06": {"program": "our DFT code", "charge": 1, "energy_eV": 3.59, "by_charge_with_fermi_level_at_valence_band_top_eV": {"+1": 0.87, "0": 5.98, "−1": 11.19}}, "rev-vdW-DF2": {"program": "VASP, shifted towards our DFT code", "charge": 1, "energy_eV": 3.85}, "agreement": {"on_the_sign": "they agree", "spread_eV": 0.26, "spread_as_percent_of_the_mean_size": 7}}, "explaining_quantities": {"about": "These are for the first supercell, and the charges that came out stable, except those whose energy is only an estimate. Each functional relaxes from the last one's structure, and stops once it's predicted to gain under 8 meV more (16 in r²SCAN, after its first step), so distances may be a few hundredths of an Å off its own minimum, or still the last one's. One k-point can split bonds that should be equal, by as much as 6% for a soft centre in a narrow gap, and so a splitting of that size doesn't show a real distortion. A guest's move off its site may be false too. Orbitals are Kohn–Sham ones at the supercell's one k-point, which misses the band edges, and count from that functional's own valence-band top with no correction for the cell's charge, so they aren't transition levels. The nearest atoms needn't all be bonded.", "host_band_edges_on_r²SCAN's_structure_with_the_mean_potentials_aligned": {"r²SCAN": {"valence_band_top_eV": 0.0, "conduction_band_bottom_eV": 4.29}, "HSE06": {"valence_band_top_eV": -0.7, "conduction_band_bottom_eV": 4.68}}, "host_static_permittivity_in_r²SCAN_principal_values": [15.5, 19.6, 21.4], "r²SCAN": {"moments_and_shares": "within VASP's atomic spheres", "nearest_atoms_of_the_replaced_atom_Å": {"Hf": [2.04], "Zr": [2.07, 2.15], "O": [2.54]}, "by_charge": {"+1": {"no_atom_moved_in_this_functional": true, "nearest_atoms_Å": {"Zr": [2.14, 2.2], "Hf": [2.18], "O": [2.44, 2.51]}, "guest_off_its_site_Å": 0.05, "largest_move_of_a_host_atom_Å": 0.13, "the_cell's_moment_μB": 0, "highest_filled_orbital": {"eV": -0.1, "percent_on_the_guest": 0}, "lowest_empty_orbital": {"eV": 4.44, "percent_on_the_guest": 0}}, "0": {"nearest_atoms_Å": {"Zr": [2.09, 2.16], "Hf": [2.12], "O": [2.42, 2.55]}, "guest_off_its_site_Å": 0.1, "largest_move_of_a_host_atom_Å": 0.15, "percent_of_the_trapped_carrier_on_the_guest": 0}, "-1": {"nearest_atoms_Å": {"Hf": [2.02], "Zr": [2.13, 2.17], "O": [2.52]}, "guest_off_its_site_Å": 0.47, "largest_move_of_a_host_atom_Å": 0.16, "the_cell's_moment_μB": 0, "highest_filled_orbital": {"eV": 3.76, "percent_on_the_guest": 1}, "lowest_empty_orbital": {"eV": 4.47, "percent_on_the_guest": 0}}, "-2": {"is_settled": false, "nearest_atoms_Å": {"Hf": [1.98], "Zr": [2.11, 2.45], "O": [2.34, 2.43]}, "guest_off_its_site_Å": 1.3, "largest_move_of_a_host_atom_Å": 0.41, "the_cell's_moment_μB": 1, "moment_on_the_guest_μB": -0.01, "highest_filled_orbital": {"eV": 3.78, "percent_on_the_guest": 0}, "lowest_empty_orbital": {"eV": 4.49, "percent_on_the_guest": 0}}}}, "HSE06": {"moments_and_shares": "Hirshfeld's and Voronoi's, in our DFT code", "nearest_atoms_of_the_replaced_atom_Å": {"Hf": [2.05], "Zr": [2.06, 2.14], "O": [2.53]}, "by_charge": {"+1": {"nearest_atoms_Å": {"Zr": [2.13, 2.2], "Hf": [2.17], "O": [2.43, 2.48]}, "guest_off_its_site_Å": 0.05, "largest_move_of_a_host_atom_Å": 0.14, "the_cell's_moment_μB": 0, "highest_filled_orbital": {"eV": -0.1, "percent_on_the_guest": 1}, "lowest_empty_orbital": {"eV": 5.62, "percent_on_the_guest": 3}}, "0": {"nearest_atoms_Å": {"Zr": [2.1, 2.17], "Hf": [2.13], "O": [2.41, 2.53]}, "guest_off_its_site_Å": 0.11, "largest_move_of_a_host_atom_Å": 0.15, "the_cell's_moment_μB": 1, "moment_on_the_guest_μB": 0.02, "highest_filled_orbital": {"eV": 4.62, "percent_on_the_guest": 7}, "lowest_empty_orbital": {"eV": 5.66, "percent_on_the_guest": 2}}, "-1": {"nearest_atoms_Å": {"Hf": [2.01], "Zr": [2.16, 2.18], "O": [2.45]}, "guest_off_its_site_Å": 0.56, "largest_move_of_a_host_atom_Å": 0.16, "the_cell's_moment_μB": 0, "highest_filled_orbital": {"eV": 4.3, "percent_on_the_guest": 12}, "lowest_empty_orbital": {"eV": 5.61, "percent_on_the_guest": 2}}, "-2": {"is_settled": false, "nearest_atoms_Å": {"Hf": [1.97], "Zr": [2.09, 2.44], "O": [2.34, 2.41]}, "guest_off_its_site_Å": 1.32, "largest_move_of_a_host_atom_Å": 0.44, "the_cell's_moment_μB": 1, "moment_on_the_guest_μB": 0.02, "highest_filled_orbital": {"eV": 4.24, "percent_on_the_guest": 10}, "lowest_empty_orbital": {"eV": 5.66, "percent_on_the_guest": 1}}}}, "DD-RSH-CAM": {"moments_and_shares": "Hirshfeld's and Voronoi's, in our DFT code", "nearest_atoms_of_the_replaced_atom_Å": {"Hf": [2.05], "Zr": [2.06, 2.13], "O": [2.53]}, "by_charge": {"+1": {"nearest_atoms_Å": {"Zr": [2.13, 2.21], "Hf": [2.18], "O": [2.43, 2.48]}, "guest_off_its_site_Å": 0.05, "largest_move_of_a_host_atom_Å": 0.14, "the_cell's_moment_μB": 0, "highest_filled_orbital": {"eV": -0.09, "percent_on_the_guest": 6}, "lowest_empty_orbital": {"eV": 6.68, "percent_on_the_guest": 4}}, "0": {"nearest_atoms_Å": {"Zr": [2.11, 2.18], "Hf": [2.13], "O": [2.4, 2.54]}, "guest_off_its_site_Å": 0.11, "largest_move_of_a_host_atom_Å": 0.14, "the_cell's_moment_μB": 1, "moment_on_the_guest_μB": 0.02, "highest_filled_orbital": {"eV": 4.91, "percent_on_the_guest": 7}, "lowest_empty_orbital": {"eV": 6.73, "percent_on_the_guest": 2}}, "-1": {"nearest_atoms_Å": {"Hf": [2.02], "Zr": [2.17, 2.21], "O": [2.45]}, "guest_off_its_site_Å": 0.56, "largest_move_of_a_host_atom_Å": 0.15, "the_cell's_moment_μB": 0, "highest_filled_orbital": {"eV": 4.71, "percent_on_the_guest": 12}, "lowest_empty_orbital": {"eV": 6.68, "percent_on_the_guest": 3}}, "-2": {"is_settled": false, "nearest_atoms_Å": {"Hf": [1.97], "Zr": [2.1], "O": [2.34, 2.42]}, "guest_off_its_site_Å": 1.33, "largest_move_of_a_host_atom_Å": 0.42, "the_cell's_moment_μB": 1, "moment_on_the_guest_μB": 0.02, "highest_filled_orbital": {"eV": 4.59, "percent_on_the_guest": 10}, "lowest_empty_orbital": {"eV": 6.73, "percent_on_the_guest": 1}}, "-3": {"is_settled": false, "nearest_atoms_Å": {"Hf": [1.89], "Zr": [1.9], "O": [2.15, 2.45]}, "guest_off_its_site_Å": 1.36, "largest_move_of_a_host_atom_Å": 0.43, "the_cell's_moment_μB": 0, "highest_filled_orbital": {"eV": 5.06, "percent_on_the_guest": 14}, "lowest_empty_orbital": {"eV": 6.74, "percent_on_the_guest": 0}}}}}, "structure": {"host": {"relaxed_in": "r²SCAN", "relaxed_by": "our DFT code", "cell": {"a": 5.133, "b": 5.204, "c": 5.312, "alpha": 89.89, "beta": 80.57, "gamma": 89.85}, "sites": [["Hf", "2i", 0.2229, 0.4587, 0.2084], ["Zr", "2i", 0.2246, 0.0427, 0.7095], ["O", "2i", 0.0505, 0.7554, 0.9784], ["O", "2i", 0.052, 0.7403, 0.4782], ["O", "2i", 0.4289, 0.167, 0.3435], ["O", "2i", 0.4318, 0.3345, 0.8447]], "starting_structure": "an ordered model of a disordered alloy, made by putting other elements into a structure from the Materials Project or the Crystallography Open Database and relaxing it with the learned potential PET-OMat"}, "defect_in_r²SCAN": {"supercell_vectors_Å": [[-6.006, 5.199, -5.218], [-6.042, -5.209, -5.214], [-3.35, 0.023, 10.493]], "the_16_nearest_atoms_from_the_guest_by_charge_Å": {"+1": [["Zr", 1.78, -1.14, -0.32], ["Hf", -1.27, 1.59, -0.76], ["Zr", -0.78, -0.68, 1.94], ["O", -2.22, 0.5, 0.87], ["O", 0.96, -1.71, 1.56], ["O", -0.43, 0.8, -2.54], ["O", 0.41, 0.87, 2.56], ["O", 0.52, 2.53, -0.96], ["O", 0.48, -2.55, -1.03], ["O", 2.35, 0.38, -1.71], ["O", -1.84, -2.2, 0.68], ["O", 2.77, 0.47, 0.89], ["O", -2.81, 0.42, -1.7], ["O", -1.86, 3.01, 0.68], ["Zr", -3.45, -1.1, -0.3], ["Hf", 2.14, 1.94, 2.3]], "0": [["Zr", 1.71, -1.16, -0.34], ["Hf", -1.25, 1.52, -0.8], ["Zr", -0.77, -0.74, 1.88], ["O", -2.23, 0.44, 0.83], ["O", 0.98, -1.75, 1.57], ["O", 0.41, 0.82, 2.52], ["O", -0.42, 0.72, -2.57], ["O", 0.52, 2.49, -1.02], ["O", 0.45, -2.67, -1.12], ["O", 2.8, 0.46, 0.85], ["O", -1.83, -2.27, 0.62], ["O", 2.36, 0.37, -1.8], ["O", -2.8, 0.35, -1.76], ["O", -1.85, 2.94, 0.65], ["Hf", 2.15, 1.89, 2.26], ["Zr", -3.44, -1.17, -0.35]], "-1": [["Hf", -1.41, 1.09, -0.95], ["Zr", 1.49, -1.43, -0.53], ["Zr", -0.97, -1.0, 1.66], ["O", 0.27, 0.51, 2.45], ["O", 0.76, -2.03, 1.33], ["O", 0.34, 2.24, -1.22], ["O", -2.53, 0.17, 0.74], ["O", 2.62, 0.14, 0.7], ["O", 2.16, 0.07, -1.91], ["O", -0.61, 0.5, -2.79], ["O", 0.3, -2.98, -1.23], ["Hf", 1.96, 1.6, 2.13], ["O", -2.04, 2.63, 0.48], ["O", -2.04, -2.65, 0.53], ["O", 0.8, 3.11, 1.4], ["Hf", 1.09, 1.6, -3.11]], "-2, not settled": [["Hf", -0.48, 1.89, 0.34], ["Zr", 1.92, -0.37, 0.79], ["O", 0.07, 1.58, -1.73], ["O", 1.11, -2.16, 0.07], ["Zr", -1.03, -0.08, -2.22], ["O", -2.24, 0.97, -0.67], ["O", -1.74, -1.65, -0.88], ["O", -1.69, 0.98, 1.97], ["O", -1.26, -1.74, 1.75], ["O", 0.7, -1.17, -2.52], ["Zr", -2.79, -0.55, 0.76], ["Zr", -0.14, -0.1, 3.03], ["O", 2.95, 0.98, -0.7], ["Hf", -0.63, -3.18, 0.32], ["O", 1.17, 3.1, 0.04], ["O", 1.57, -1.14, 2.73]]}}}, "notes": {"on all the methods": ["Charges from +1 to −3 were calculated, in a supercell of 72 atoms whose images lie 9.5 Å apart. There, at one mean-value k-point, away from Γ, VASP relaxed 115 defect structures with PBEsol, and then, with r²SCAN, the best at each charge that the defect held. A relaxation stops, often at its first step in the second functional, once it is predicted to gain under 4 meV more in the first or 8 meV in the second (16 after its first step), and that gain is counted. One that runs out of steps may have up to 50 meV left. The size correction (after Kumagai and Oba) uses a static permittivity of 16 to 21 by axis. Of the structures in PBEsol, 20 began from random distortions on the reported site, at charges of +1, −1 and −2, and one of these came to no usable end. Where PBEsol left other forms near the best there, the lowest few were relaxed in r²SCAN too. Last, seven in PBEsol began from the best structure of a nearby charge. That stage, with its finds carried to nearby charges, lowered the first supercell's own state by 0.36 eV at 0, 0.36 eV at −2 and 0.77 eV at −3. Since the first supercell's size can decide between close structures, one more of them, at a charge of −2, was relaxed in r²SCAN in a larger one too. No clearly lower state came of that. Each of three sites of O had its own search through the charges. The numbers here are for the site O3, on which the defect costs least in r²SCAN, to within 0.05 eV, at a charge of 0. Of the four sites that O has, only three were calculated.", "The levels on the other sites are only for information, and are from r²SCAN's energies in the first supercell, counted from HSE06's valence-band top. On O2 it costs 0.40 eV more in mid-gap, and has (+1/0) at 4.61 eV; (0/−1) unsettled at 5.01 eV; (−1/−2) at 5.08 eV. On O1 it costs 0.50 eV more in mid-gap, and has (+1/0) at 4.57 eV; (0/−1) unsettled at 4.81 eV; (−1/−2) at 5.11 eV.", "Only the nearest neighbours are listed, so longer bonds may be left out.", "An element's sites are numbered in the order in which the structure lists them.", "Every value leaves out spin–orbit coupling, which in r²SCAN hardly changes the host's gap.", "The host was relaxed with its symmetry kept. On a coarser k-mesh that both codes took, VASP's gap with the supercell's PAW files differs from our DFT code's in HSE06 by −0.027 eV (−0.5%), and in DD-RSH-CAM by −0.047 eV (−0.7%). The conduction-band bottom is set by our DFT code's gap, so depths below it from VASP's cells would change by as much against VASP's own.", "DD-RSH-CAM's share of exact exchange comes from the electronic permittivity in r²SCAN, and wasn't made self-consistent. Fitted to the screening in the random-phase approximation on r²SCAN's bands, its inverse range is 1.49 Å⁻¹.", "The search can still miss a lower structure. In 91 settled defects of a random sample, twelve further random starting structures at each charge that they held lowered the least energy at some Fermi level by over 0.1 eV in 11, in r²SCAN's first supercell. The median of those falls was 0.4 eV (17% of the gap), and the largest 1.9 eV. Counting unstable charges too, 27 of 424 states fell by over 0.1 eV. This record's values include no such further random structures.", "At a charge of 0 and −2, the stage with random starts replaced the search's earlier state, for a gain of under 0.5 eV. That earlier state may not have gone on to any larger supercell or hybrid, where it could be the lower. ", "To scale any error here, 0.1 eV is 1.9% of this crystal's gap in HSE06. The tests and other runs of ours that the methods' notes cite mostly used earlier builds of the programs."], "on r²SCAN": ["Aligned by the mean electrostatic potential, HSE06's valence-band top lies 0.70 eV below r²SCAN's, and its conduction-band bottom 0.39 eV above r²SCAN's, whose gap is 4.29 eV with the supercell's settings. Unless it is said below, a deep level stays put while those edges move, so its depth changes by that edge's shift.", "With r²SCAN, VASP also relaxed the states that are stable or nearly so in a larger supercell, of 144 atoms whose images lie 12.4 Å apart, and corrected them likewise. That changed their energies by 0.00 eV at +1, +0.01 eV at 0, 0.00 eV at 0 with the electron trapped, +0.03 eV at −1, −0.03 eV at −2 and −0.06 eV at −3. The results include those changes, while the structures and the relaxation that follows a capture are the first cell's. Any other charge takes the change of the nearest one that was repeated without a trapped carrier. Counting from the valence-band top, the first cell alone gave (+1/0) at 4.78 eV; (0/−1) unsettled at 5.17 eV; (−1/−2) at 5.33 eV. Not all of that is settled.", "At the level (+1/0) the electron is localised on a single Zr (one with 1 H and 6 O neighbours). Its energy is taken from the orbital that it fills, in the distorted cell with that orbital empty, since r²SCAN would spread it out, and moves with the conduction-band bottom from r²SCAN to HSE06. The level (0/−1) isn't settled, since if the localised electron comes out too deep, it comes out too near the conduction band. The crossing (+1/−1) doesn't depend on that, and lies 4.99 eV above the valence-band top.", "At a charge of +1, it has 2 Zr at 2.14 to 2.20 Å, 1 Hf at 2.18 Å and 2 O at 2.44 to 2.51 Å, where O had 1 Hf at 2.04 Å, 2 Zr at 2.06 to 2.15 Å and 2 O at 2.54 to 2.59 Å. At a charge of −1, it has 1 Hf at 2.02 Å and 2 Zr at 2.13 to 2.17 Å, where O had 1 Hf at 2.04 Å and 2 Zr at 2.06 to 2.15 Å, and lies 0.5 Å off the site. At a charge of −2, with one unpaired electron and 51% of the atoms' spin on one Zr, it has 1 Hf at 1.98 Å, 1 Zr at 2.11 Å and 1 O at 2.34 Å, where O had 1 Hf at 2.04 Å and 2 Zr at 2.06 to 2.15 Å (of which 1 Zr is now 3.04 Å away), and lies 1.3 Å off the site. At a charge of 0 the defect has the localised electron. 66% of its orbital is on one Zr. The Zr's 6 bonds to O, of 2.04 to 2.24 Å, change by between −0.01 and +0.12 Å, and its bond to H, of 2.14 Å, shortens by 0.05 Å.", "At a charge of 0 the defect can capture a hole from the valence-band top, which frees 4.78 eV. The atoms then move, by 1.6 amu^½ Å in mass-weighted distance, and give 0.74 eV to phonons, so the emission peaks at 4.05 eV. Of that relaxation, 0.32 eV is the correction for the cell's size, mostly for the ions' polarisation beyond it. The motion and its forces are only those within the cell. By the forces that set off that motion, the phonons' mean energy is 74 meV, and so the Huang–Rhys factor is 9.9. That makes the band 0.55 eV wide at half its height in the cold, and 0.58 eV at 300 K. The two states' parabolas cross 5.6 eV up, which is the classical barrier to capture without light. Any error in HSE06's gap passes into these energies. Stiff modes rule the phonons' mean energy, so the Huang–Rhys factor is a lower bound. The hole is taken from its band's edge, though by this method it first traps itself in this crystal, by 0.35 eV, which would lower the zero-phonon line by as much. In our tests of an earlier version of this method in GaN, emission peaks were 0.15 to 0.9 eV too low, or 4 to 26% of its gap.", "A charge more negative than −1 would be unusual for this defect, and isn't counted. Its last electrons may be trapped on the host's atoms beside it. By this method an electron also traps itself in the perfect crystal, by 0.17 eV, so no more than the rest of its depth binds it to the defect. Whether a charge more negative than −1 is stable isn't known, since that turns on an energy that this method can't give.", "These numbers aren't settled, and are only for information. With the Fermi level at the valence-band top, the formation energy came out at 11.72 eV at a charge of −2 and 17.21 eV at −3. Counted from the valence-band top, the runs put the level (0/−1) at 5.20 eV and the level (−1/−2) at 5.26 eV.", "H₂ and O₂ are taken as no richer than at 1000 K and 1 bar, and all else is at 0 K. With the Fermi level less than 3.53 eV above the valence-band top its energy is below zero, so it would form until it had pushed the Fermi level back.", "The charge 0 is stable by only 0.21 eV, which is within this method's error, so it may not be stable at all. HSE06 often makes so wide a gap too narrow, by a few tenths of an eV or, in the widest, by over 2 eV, so levels may lie further from one edge or both than is given, and one just inside the true gap may be missed. The edges' error also passes into the formation energies of charged states, and of those with a shallow or localised carrier.", "The chemical potentials rest on energies at 0 K in r²SCAN, by our DFT code, of the elements, the host and any competing phases, each relaxed within its symmetry and searched for lower magnetic states in small cells. Those phases were picked from lists of known and predicted crystals by earlier calculations and learned potentials' estimates, so one may have been missed. Unmeasured cells that seem to be only the host with a little of the guest weren't counted.", "The formation energy depends only on the difference between the two chemical potentials, and other pairs may give the same.", "Between the charges +1 and −1 this H's Bader charge changes by only 0.10 e, so the carriers that make that difference probably lie mostly on the host's atoms.", "Between the charges −1 and −2 this H's Bader charge changes by only 0.08 e, so the carriers that make that difference probably lie mostly on the host's atoms."], "on HSE06": ["Our DFT code then relaxed the perfect cell and six of the defect's structures in HSE06, on the same lattice. The perfect cell's atoms moved by up to 0.02 Å, which gained 0.10 eV, and the defect's structures were given the same moves beforehand. The valence-band top and the gap of 5.45 eV are HSE06's by our DFT code for the crystal's own cell, whose atoms were relaxed likewise, but on a k-mesh and with its symmetry kept. That widened the gap by 0.07 eV.", "The study in r²SCAN has these doubts. A charge more negative than −1 would be unusual for this defect, and isn't counted. Its last electrons may be trapped on the host's atoms beside it. By this method an electron also traps itself in the perfect crystal, by 0.17 eV, so no more than the rest of its depth binds it to the defect. Whether a charge more negative than −1 is stable isn't known, since that turns on an energy that this method can't give. The hybrid started only from its structures, so a level beside a charge of −2 isn't settled here either.", "At each structure's end our DFT code searched for a lower electronic state, with the net spin free. The atoms were held in that search, so it can miss a state that is lower only once they have moved. For the states that count it found none more than 0.03 eV lower.", "With r²SCAN, VASP also relaxed the states that are stable or nearly so in a larger supercell, of 144 atoms whose images lie 12.4 Å apart, and corrected them likewise. That changed their energies by 0.00 eV at +1, 0.00 eV at 0, +0.03 eV at −1, −0.03 eV at −2 and −0.06 eV at −3. HSE06 wasn't run in that cell, and its energies at those charges are given the same changes. Any other charge takes the change of the nearest one that was repeated without a trapped carrier. Where its own electron is spread and not trapped, that state takes the change of the one without it.", "As the Fermi level rises through the gap, the defect's charge seems to go from +1 to 0, then −1, then −2. (+1/0) lies 5.11 eV above the valence-band top and 0.33 eV below the conduction-band bottom. (0/−1) lies 5.20 eV above the valence-band top and 0.25 eV below the conduction-band bottom. (−1/−2) isn't settled, and came out 5.28 eV above the valence-band top and 0.16 eV below the conduction-band bottom.", "Counting from the valence-band top, the study from r²SCAN's energies, in HSE06's gap of 5.38 eV on r²SCAN's structure, has (+1/0) at 4.78 eV; (0/−1) unsettled at 5.20 eV; (−1/−2) at 5.26 eV. That study's energy at a charge of 0 isn't plain r²SCAN's, whose self-interaction tends to spread a carrier. The trapped electron's energy is taken from its orbital, as calculated in the same structure without that carrier. Not all of that study's levels are settled.", "At a charge of +1, it has 2 Zr at 2.13 to 2.20 Å, 1 Hf at 2.17 Å and 2 O at 2.43 to 2.48 Å, where O had 1 Hf at 2.05 Å, 2 Zr at 2.05 to 2.14 Å and 2 O at 2.53 to 2.57 Å. At a charge of 0, with one unpaired electron and 56% of the atoms' spin on one Zr, it has 2 Zr at 2.10 to 2.17 Å, 1 Hf at 2.13 Å and 2 O at 2.41 to 2.53 Å, where O had 1 Hf at 2.05 Å, 2 Zr at 2.05 to 2.14 Å and 2 O at 2.53 to 2.57 Å. At a charge of −1, it has 1 Hf at 2.01 Å and 2 Zr at 2.17 Å, where O had 1 Hf at 2.05 Å and 2 Zr at 2.05 to 2.14 Å, and lies 0.6 Å off the site. At a charge of −2, with one unpaired electron and 47% of the atoms' spin on one Zr, it has 1 Hf at 1.97 Å, 1 Zr at 2.09 Å and 1 O at 2.34 Å, where O had 1 Hf at 2.05 Å and 2 Zr at 2.05 to 2.14 Å (of which 1 Zr is now 3.05 Å away), and lies 1.3 Å off the site.", "At a charge of −3 it can rearrange, but the best such structure that was found misses being stable by 0.21 eV where it comes nearest: it has 1 Zr at 1.90 Å, 1 Hf at 1.91 Å and 1 O at 2.17 Å, where O had 1 Hf at 2.05 Å and 2 Zr at 2.05 to 2.14 Å (of which 1 Zr is now 3.30 Å away), and lies 1.4 Å off the site.", "The defect's own relaxation in HSE06 gained 0.01 eV at +1, 0.00 eV at 0, 0.02 eV at −1, 0.03 eV at −2 and 0.03 eV at −3. With self-interaction taken out, the study in r²SCAN traps an electron 0.60 eV from the conduction-band bottom, at a charge of 0. Methods can differ by half an eV or more on such a carrier, even on one structure.", "At a charge of 0 the defect can capture a hole from the valence-band top, which frees 5.11 eV. The atoms then move, by 1.5 amu^½ Å in mass-weighted distance, and give 0.78 eV to phonons, so the emission peaks at 4.34 eV. Of that relaxation, 0.32 eV is the correction for the cell's size, mostly for the ions' polarisation beyond it. The motion and its forces are only those within the cell. By the forces that set off that motion, the phonons' mean energy is 77 meV, and so the Huang–Rhys factor is 10. That makes the band 0.58 eV wide at half its height in the cold, and 0.61 eV at 300 K. The two states' parabolas cross 6.0 eV up, which is the classical barrier to capture without light. Any error in HSE06's gap passes into these energies. Stiff modes rule the phonons' mean energy, so the Huang–Rhys factor is a lower bound. This hybrid's light, as it's calculated here, wasn't checked against measurement.", "That near the conduction-band bottom, and at so high a charge, (−1/−2) may not lie in the gap at all, given the error of the correction for the cell's size.", "The charge 0 is stable by only 0.04 eV, which is within this method's error, so it may not be stable at all. In the study in r²SCAN, the last electron at a charge of −1 is bound hardly more deeply, if at all, than one that traps itself in the perfect crystal, which gains 0.17 eV with its self-interaction avoided. So it may belong or pass to the host, and that charge may not be stable. HSE06 often makes so wide a gap too narrow, by a few tenths of an eV or, in the widest, by over 2 eV, so levels may lie further from one edge or both than is given, and one just inside the true gap may be missed."], "on DD-RSH-CAM": ["Our DFT code then relaxed the perfect cell and six of the defect's structures in DD-RSH-CAM, on the same lattice. The perfect cell's atoms moved by up to 0.06 Å, which gained 0.20 eV, and the defect's structures were given the same moves beforehand. The valence-band top and the gap of 6.53 eV are DD-RSH-CAM's by our DFT code for the crystal's own cell, whose atoms were relaxed likewise, but on a k-mesh and with its symmetry kept. That widened the gap by 0.14 eV. DD-RSH-CAM's share of exact exchange falls from 100% at short range to 21% at long range, which is the inverse of the crystal's electronic permittivity, and is half way between at 0.3 Å. Where a band edge is made of d levels whose shell isn't full, DD-RSH-CAM's gap can be far too wide: by 1 to 3 eV in the monoxides from MnO to NiO (Liu et al., 2020, J. Phys.: Condens. Matter 32, 015502). In our tests it is 0.7 eV too wide in TiO₂, whose shell is empty, and in LiCoO₂, whose cobalt has no moment, it is 6.5 eV where HSE06 gives 4.2.", "The study in r²SCAN has these doubts. A charge more negative than −1 would be unusual for this defect, and isn't counted. Its last electrons may be trapped on the host's atoms beside it. By this method an electron also traps itself in the perfect crystal, by 0.17 eV, so no more than the rest of its depth binds it to the defect. Whether a charge more negative than −1 is stable isn't known, since that turns on an energy that this method can't give. The hybrid started only from its structures, so a level beside a charge of −2 isn't settled here either.", "At each structure's end our DFT code searched for a lower electronic state, with the net spin free. The atoms were held in that search, so it can miss a state that is lower only once they have moved. For the states that count it found none more than 0.03 eV lower.", "With r²SCAN, VASP also relaxed the states that are stable or nearly so in a larger supercell, of 144 atoms whose images lie 12.4 Å apart, and corrected them likewise. That changed their energies by 0.00 eV at +1, 0.00 eV at 0, +0.03 eV at −1, −0.03 eV at −2 and −0.06 eV at −3. DD-RSH-CAM wasn't run in that cell, and its energies at those charges are given the same changes. Any other charge takes the change of the nearest one that was repeated without a trapped carrier. Where its own electron is spread and not trapped, that state takes the change of the one without it.", "As the Fermi level rises through the gap, the defect's charge seems to go from +1 to 0, then −1, then −2, then −3. (+1/0) lies 5.82 eV above the valence-band top and 0.71 eV below the conduction-band bottom. (0/−1) lies 5.97 eV above the valence-band top and 0.55 eV below the conduction-band bottom. (−1/−2) isn't settled, and came out 6.02 eV above the valence-band top and 0.51 eV below the conduction-band bottom. (−2/−3) isn't settled, and came out 6.43 eV above the valence-band top and 0.10 eV below the conduction-band bottom.", "Counting from the valence-band top, the study from r²SCAN's energies, in HSE06's gap of 5.4 eV, has (+1/0) at 4.78 eV; (0/−1) unsettled at 5.20 eV; (−1/−2) at 5.26 eV. That puts (+1/0) 0.60 eV and (−1/−2) 0.12 eV below HSE06's conduction-band bottom. That study's energy at a charge of 0 isn't plain r²SCAN's, whose self-interaction tends to spread a carrier. The trapped electron's energy is taken from its orbital, as calculated in the same structure without that carrier. Not all of that study's levels are settled.", "At a charge of +1, it has 2 Zr at 2.13 to 2.21 Å, 1 Hf at 2.18 Å and 2 O at 2.43 to 2.48 Å, where O had 1 Hf at 2.05 Å, 2 Zr at 2.05 to 2.13 Å and 2 O at 2.54 Å. At a charge of 0, with one unpaired electron and 60% of the atoms' spin on one Zr, it has 2 Zr at 2.11 to 2.18 Å, 1 Hf at 2.13 Å and 2 O at 2.40 to 2.54 Å, where O had 1 Hf at 2.05 Å, 2 Zr at 2.05 to 2.13 Å and 2 O at 2.54 Å. At a charge of −1, it has 1 Hf at 2.02 Å, 2 Zr at 2.17 to 2.21 Å and 1 O at 2.45 Å, where O had 1 Hf at 2.05 Å and 2 Zr at 2.05 to 2.13 Å, and lies 0.6 Å off the site. At a charge of −2, with one unpaired electron and 50% of the atoms' spin on one Zr, it has 1 Hf at 1.97 Å, 1 Zr at 2.10 Å and 1 O at 2.34 Å, where O had 1 Hf at 2.05 Å and 2 Zr at 2.05 to 2.13 Å (of which 1 Zr is now 3.00 Å away), and lies 1.3 Å off the site. At a charge of −3, it has 1 Hf at 1.89 Å, 1 Zr at 1.90 Å and 1 O at 2.15 Å, where O had 1 Hf at 2.05 Å and 2 Zr at 2.05 to 2.13 Å (of which 1 Zr is now 3.29 Å away), and lies 1.4 Å off the site.", "The defect's own relaxation in DD-RSH-CAM gained 0.01 eV at +1, 0.01 eV at 0, 0.03 eV at −1, 0.04 eV at −2 and 0.06 eV at −3. With self-interaction taken out, the study in r²SCAN traps an electron 0.60 eV from the conduction-band bottom, at a charge of 0. Methods can differ by half an eV or more on such a carrier, even on one structure.", "At a charge of 0 the defect can capture a hole from the valence-band top, which frees 5.82 eV. The atoms then move, by 1.6 amu^½ Å in mass-weighted distance, and give 0.88 eV to phonons, so the emission peaks at 4.95 eV. Of that relaxation, 0.33 eV is the correction for the cell's size, mostly for the ions' polarisation beyond it. The motion and its forces are only those within the cell. By the forces that set off that motion, the phonons' mean energy is 80 meV, and so the Huang–Rhys factor is 11. That makes the band 0.62 eV wide at half its height in the cold, and 0.65 eV at 300 K. The two states' parabolas cross 7.0 eV up, which is the classical barrier to capture without light. Any error in DD-RSH-CAM's gap passes into these energies. Stiff modes rule the phonons' mean energy, so the Huang–Rhys factor is a lower bound. This hybrid's light, as it's calculated here, wasn't checked against measurement.", "That near the conduction-band bottom, and at so high a charge, (−2/−3) may not lie in the gap at all, given the error of the correction for the cell's size.", "The charge 0 is stable by only 0.07 eV, which is within this method's error, so it may not be stable at all. In the study in r²SCAN, the last electron at a charge of −1 is bound hardly more deeply, if at all, than one that traps itself in the perfect crystal, which gains 0.17 eV with its self-interaction avoided. So it may belong or pass to the host, and that charge may not be stable."]}, "run_times": ["HSE06 single point, with a search for lower states, in our DFT code, 2 runs (72 atoms): 161 to 983 s each on 8 vCPUs (AMD EPYC, Intel Xeon).", "HSE06 relaxation, with a search for lower states, in our DFT code, 7 runs (72 atoms): 679 to 2,921 s each on 8 vCPUs (AMD EPYC, Intel Xeon).", "HSE06 band edges of the host in our DFT code (12 atoms): 26 s on 16 vCPUs (AMD EPYC).", "HSE06 relaxation of the host's own cell in our DFT code (12 atoms): 180 s on 8 vCPUs (Intel Xeon).", "HSE06 band edges of the host in our DFT code (12 atoms): 40 s on 8 vCPUs (AMD EPYC).", "DD-RSH-CAM single point, with a search for lower states, in our DFT code, 2 runs (72 atoms): 341 to 893 s each on 8 vCPUs (AMD EPYC).", "DD-RSH-CAM relaxation, with a search for lower states, in our DFT code, 7 runs (72 atoms): 1,012 to 4,633 s each on 8 vCPUs (AMD EPYC, Intel Xeon).", "DD-RSH-CAM band edges of the host in our DFT code (12 atoms): 32 s on 16 vCPUs (AMD EPYC).", "DD-RSH-CAM relaxation of the host's own cell in our DFT code (12 atoms): 278 s on 8 vCPUs (Intel Xeon).", "DD-RSH-CAM band edges of the host in our DFT code (12 atoms): 132 s on 8 vCPUs (AMD EPYC).", "HSE06 single point of a reference in our DFT code, 2 runs (2 atoms): 5 to 10 s each on 8 vCPUs (AMD EPYC).", "r²SCAN single point, with a search for lower states, in our DFT code, 5 runs (72 atoms): 69 to 397 s each on 8 vCPUs (AMD EPYC, Intel Xeon).", "r²SCAN single point of a reference in our DFT code, 2 runs (2 atoms): 4 to 9 s each on 8 vCPUs (AMD EPYC).", "G₀W₀ of the host in our DFT code (12 atoms): 14 s on 16 vCPUs (AMD EPYC).", "G₀W₀ of a doped supercell in our DFT code (72 atoms): 200 s on 16 vCPUs (Intel Xeon)."]}